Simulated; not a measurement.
{"formula": "VWFe2", "space_group": "P4/mmm", "property": "plasma frequency and Fermi velocity", "method": {"name": "r²SCAN", "program": "The DFT code and BoltzTraP2 26.3.1", "known_error": "In our tests on 28 metals, its plasma frequencies missed the measured ones by 13% in the median and were mostly too high, most of all in the magnets Fe and FeSn, at 1.7 and 2.6 times the measured."}, "notes": ["BoltzTraP2 interpolated the bands from 2176 irreducible k-points. The sums over the Fermi surface are at 300 K, without spin–orbit coupling. The plasma frequency is Drude's, unscreened. All electrons are taken to have one mean free path λ, which isn't calculated. Correlations that make electrons heavier are left out.", "These are the figures of the magnetic order that is given, and can change much with that order.", "The remaining notes are on the crystal's structure and ground state.", "r²SCAN puts the magnetic metals Cr, Fe and Co too low in energy beside many of their compounds, so one that has been made can seem unstable, most of all where that element is among its competing phases.", "r²SCAN can give a metal moments that are too large, or that the real one lacks, and can choose the wrong order."], "structure": {"cell": {"a": 2.961, "c": 5.995}, "sites": [["V", "1a", 0, 0, 0], ["W", "1b", 0, 0, 0.5], ["Fe", "2h", 0.5, 0.5, 0.2355]], "relaxed_in": "r²SCAN", "starting_structure": "a calculated one from the Alexandria database"}, "values": {"plasma_frequency_eV": 4.43, "rms_fermi_velocity_1e5_m_per_s": 3.58, "resistivity_times_mean_free_path_1e-16_ohm_m2": 10.4, "lowest_plasma_frequency_eV": 3.9, "highest_plasma_frequency_eV": 4.67, "resistivity_times_mean_free_path_along_best_axis_1e-16_ohm_m2": 9.49, "resistivity_times_mean_free_path_along_worst_axis_1e-16_ohm_m2": 13.0, "spin_polarisation_of_current_percent": 7}, "ground_state": {"method": "r²SCAN", "program": "dft", "energy_above_hull_meV_per_atom": 198, "magnetic_order": "ferrimagnetic"}, "notes_on_the_results": {"notes": ["The plasma frequency is 4.67 eV in the ab plane and 3.90 along c, with a root mean square of 4.43.", "The resistivity times λ is 9.49 × 10⁻¹⁶ Ω m² in the ab plane and 13.0 along c, with a harmonic mean of 10.4.", "The mean plasma frequency is 3.24 eV for the majority spin and 3.02 eV for the minority spin, which add in squares. In these sums the two spins have 0.50 and 0.27 states per eV and atom, with root-mean-square velocities of 3.25 and 4.13 × 10⁵ m/s. With one relaxation time, the current's spin polarisation is 7%, in favour of the majority spin."]}, "run_times": {"this_property": ["r²SCAN single point with band energies (4 atoms, 3,872 k-points, bands at 140 k-points, spin-polarised): 30 s on 4 vCPUs (AMD EPYC).", "r²SCAN single point with band energies, 8 runs (4 atoms, 3,872 k-points, spin-polarised): from 12 s (bands at 354 k-points) to 15 s (bands at 320 k-points) on 16 vCPUs (AMD EPYC), summing to 1.9 min.", "BoltzTraP2, band interpolation and Boltzmann transport, 4 runs (4 atoms): from 11 s (12 bands, 140 irreducible k-points) to 42 s (12 bands, 2,176 irreducible k-points) on 4 vCPUs (AMD EPYC), summing to 81 s.", "Together these used 38 vCPU-minutes."]}}